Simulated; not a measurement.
{"title": "Infrared bands before and after a step. First ligand exchange, on α-cristobalite SiO₂(101) with 4.9 single silanols per nm²: SiMe₃(NEt₂) binds at O–H and loses Me as CH₄", "sort": "first ligand exchange", "process": "Steps of this sort occur in an inhibitor's adsorption for area-selective deposition. These molecules and this surface are one of many combinations that were calculated for comparison, and need not be a working process.", "equation": "O–H* + SiMe₃(NEt₂) → O–SiMe₂(NEt₂)* + CH₄", "notation": "A star marks what is bound to the surface. Me is methyl and NEt₂ is diethylamido.", "surface": "α-cristobalite SiO₂(101) with 4.9 single silanols per nm²", "molecules": ["SiMe₃(NEt₂), (diethylamino)trimethylsilane", "CH₄, methane"], "series": [{"series": "on several surfaces: SiMe₃(NEt₂) binds at X–H and loses Me as CH₄", "what_changes": "the surface", "here": "α-cristobalite SiO₂(101) with 4.9 single silanols per nm²"}, {"series": "on α-cristobalite SiO₂(101) with 4.9 single silanols per nm²: Si(NEt₂)L₃ binds at O–H and loses L as HL", "what_changes": "the ligand L", "here": "Me"}, {"series": "on α-cristobalite SiO₂(101) with 4.9 single silanols per nm²: a precursor of Si binds at O–H and loses Me as CH₄", "what_changes": "the rest of the precursor", "here": "SiMe₃(NEt₂)"}, {"series": "on α-cristobalite SiO₂(101) with 4.9 single silanols per nm²: SiMe₃(NEt₂) binds at O–H and loses L as HL", "what_changes": "which ligand L reacts", "here": "Me"}], "method": {"structures": "The slab was cut from the bulk crystal, with two sheets of tetrahedra. Its lowest layers are held at the bulk's places, and their cut bonds are capped with H. Its top was annealed with the learned potential PET-MAD-S 1.6, and r²SCAN+rVV10 then chose among several forms. The cell has r²SCAN+rVV10's own lattice constants. A learned potential (or in a few steps a rule) proposed the step's product, and r²SCAN+rVV10 in our DFT code relaxed it and the surface before the step. Lower forms may exist. The periodic cell is 12.86 by 12.86 Å at 99°, with about 10 Å of vacuum along z. For this record each method relaxed all but the 40 held atoms again, in that same cell, by our quasi-Newton optimiser on VASP's forces, to 0.015 eV/Å unless a doubt says otherwise.", "dft": "Plane-wave PAW DFT in VASP 6.6.1, with a cutoff of 520 eV, the Γ point alone, Gaussian smearing of 0.01 eV, a dipole correction, and no spin unless a note says so. A value is r²SCAN+rVV10's unless it names another method.", "vibrations": "Each method's force constants are from central differences of its forces, at ±0.03 Å, or ±0.015 Å for an H on C, N, O, F or another H. Only the atoms whose positions are listed move: the added and the reacting groups, some other groups whose bond to H the step stretches, shortens or turns, and some of the atoms that hold them. The others are held in place, and atoms that a translation of the slab relates share their constants.", "bands": "A band gathers nearby modes with one assignment, and gives their summed intensity and their mean wavenumber, weighted by the intensities of r²SCAN+rVV10's modes. Another method's modes, and those with every moving H replaced by D, are matched by overlap, and left out where that is poor. Modes under 300 cm⁻¹ aren't given, nor the slab's own, nor most that are dark because like groups move out of phase. A band's coupling is the kinetic energy that the held neighbours would have as free masses, as a share of its own. It's stated from 4%, where the band is less sure, and the band is left out from 8%, or from 30% for a ligand's own motion. Some that are given still lie among the slab's own phonons, and would mix with them.", "assignments": "Our code makes the assignments, by each bond's share of the potential energy and the bends' kinetic energies. Shares are rough for bends, and for bonds in a ring or a bridge, so a name with a share under half is unsure too. “On” lists a group's bonded neighbours, and a dash says nothing of a bond's order. Symmetric and antisymmetric compare a bridge's bonds to like atoms, and otherwise the like bonds of the atom that is named first. A skeletal bend changes the directions of the named atom's bonds to heavy atoms. Its share is scaled down above 1100 cm⁻¹, where such motion is mostly recoil. A group is called hydrogen-bonded if its H points towards a C, N, O or F within 2.2 Å, and weakly so within 2.6 Å. Those limits are 2.3 and 2.9 Å for a heavier chalcogen or halogen, and 1.8 and 2.05 Å for a hydride. A force constant is the Cartesian one between the bond's two atoms, along the bond, and not a valence one.", "intensities": "An intensity is the usual double-harmonic one, per mole of cells, for only the named directions of the field. The normal one is from the slope of the whole cell's dipole, so it includes the slab's screening, and is that for a field in the vacuum. That slope is found from the forces in fields of ±0.1 V/Å in PBEsol, and otherwise from the displacements. The in-plane one sums both directions, from PBEsol's Born charges by perturbation theory, with no dipole correction. These are rough on so few k-points, and what their sum misses zero by is taken off the slab's own heavy atoms. ", "anharmonicity": "“With anharmonicity” is an estimate for stretches of H, which takes each bond as a Morse oscillator whose exponent is from DFT's forces at ±0.06 Å, with one exponent for all of a carbon's H. It's rough for hydrogen-bonded groups."}, "known_errors": ["Against 27 measured bands of groups on oxides and nitrides, mostly as powders or films, r²SCAN+rVV10's wavenumbers (with anharmonicity for stretches of H, and otherwise harmonic) are a median 1.5% off, or 27 cm⁻¹, with 11 too high. 25 are within 6%, and the worst is 9% off. Of 24 differences of 20 cm⁻¹ or more between like bands, 19 have the right sign, and their median error is 60%. 2 more measured bands couldn't be matched with a calculated one. 1 hadn't finished, and couldn't turn the verdict. That missed our marks, which were a median of 2.5%, nine in ten within 6%, four signs in five, and differences to 50%.", "Intensities weren't checked on surfaces. In 21 measured bands of 8 small gases, r²SCAN+rVV10's are a median 18% off, and lie between 0.7 and 1.6 times the measured ones, which are themselves unsure by 10 to 20%.", "The former's intensities of over 10 km/mol changed by a median of under 1% (at most 87%).", "The former's intensities of over 10 km/mol changed by a median 3% (at most 25%).", "Wavenumbers are unscaled, and are for this one structure at rest, with its periodic images moving in phase. Overtones, Fermi resonances, line widths, temperature, other conformers and sites, and coupling to groups that are held are all left out."], "before_the_step": {"moving_atoms": "Si₄H₄O₄", "modes_given": "12 of 36", "bands": [{"assignment": "O–H stretch of weakly hydrogen-bonded OH on Si", "at": "O105 O106", "modes": 2, "harmonic_per_cm": {"r²SCAN+rVV10": 3773, "rev-vdW-DF2": 3622, "PBEsol": 3589}, "with_anharmonicity_per_cm": 3582, "harmonic_with_D_per_cm": 2748, "bond_Å": {"r²SCAN+rVV10": 0.964, "rev-vdW-DF2": 0.976, "PBEsol": 0.979}, "force_constant_eV_per_Å2": 48.9, "hydrogen_bond": "2.55 Å from H to O"}, {"assignment": "O–H stretch of weakly hydrogen-bonded OH on Si", "at": "O97 O98", "modes": 2, "harmonic_per_cm": {"r²SCAN+rVV10": 3697, "rev-vdW-DF2": 3539, "PBEsol": 3492}, "with_anharmonicity_per_cm": 3499, "harmonic_with_D_per_cm": 2693, "bond_Å": {"r²SCAN+rVV10": 0.968, "rev-vdW-DF2": 0.981, "PBEsol": 0.985}, "force_constant_eV_per_Å2": 47.1, "hydrogen_bond": "2.30 Å from H to O"}, {"assignment": "bend of OH on Si", "at": "O97 O98", "share_percent": 62, "mixed_with": "Si–O stretch of OH on Si (20%); motion of the slab's own bonds (17%)", "modes": 2, "harmonic_per_cm": {"r²SCAN+rVV10": 982, "rev-vdW-DF2": 976, "PBEsol": 991}}, {"assignment": "Si–O stretch of OH on Si", "at": "O97 O98 O105 O106", "share_percent": 55, "mixed_with": "bend of OH on Si (26%); motion of the slab's own bonds (19%)", "modes": 6, "harmonic_per_cm": {"r²SCAN+rVV10": 916, "rev-vdW-DF2": 895, "PBEsol": 906}, "range_per_cm": [890, 957], "by_field_per_cm": {"normal": 924, "in_plane": 911}, "harmonic_with_D_per_cm": 879, "bond_Å": {"r²SCAN+rVV10": 1.63, "rev-vdW-DF2": 1.645, "PBEsol": 1.641}, "force_constant_eV_per_Å2": 26.3}], "strongest_left_out_for_their_coupling": ["torsion of OH on Si"]}, "after_the_step": {"moving_atoms": "Si₅C₆H₁₉NO₄", "modes_given": "62 of 105", "bands": [{"assignment": "O–H stretch of weakly hydrogen-bonded OH on Si", "at": "O97", "modes": 1, "harmonic_per_cm": {"r²SCAN+rVV10": 3712, "rev-vdW-DF2": 3561, "PBEsol": 3543}, "with_anharmonicity_per_cm": 3514, "harmonic_with_D_per_cm": 2703, "bond_Å": {"r²SCAN+rVV10": 0.967, "rev-vdW-DF2": 0.979, "PBEsol": 0.981}, "force_constant_eV_per_Å2": 47.5, "hydrogen_bond": "2.31 Å from H to O"}, {"assignment": "O–H stretch of hydrogen-bonded OH on Si", "at": "O106", "modes": 1, "harmonic_per_cm": {"r²SCAN+rVV10": 3560, "rev-vdW-DF2": 3385, "PBEsol": 3297}, "with_anharmonicity_per_cm": 3342, "harmonic_with_D_per_cm": 2595, "normal_intensity_km_per_mol": {"r²SCAN+rVV10": 1.5, "rev-vdW-DF2": 1.1, "PBEsol": 1.3}, "bond_Å": {"r²SCAN+rVV10": 0.975, "rev-vdW-DF2": 0.989, "PBEsol": 0.995}, "force_constant_eV_per_Å2": 44.2, "hydrogen_bond": "2.07 Å from H to O"}, {"assignment": "antisymmetric C–H stretch of CH₃ on Si", "at": "C114 C122", "modes": 4, "harmonic_per_cm": {"r²SCAN+rVV10": 3102, "rev-vdW-DF2": 3016, "PBEsol": 3042}, "range_per_cm": [3094, 3108], "with_anharmonicity_per_cm": 2976, "harmonic_with_D_per_cm": 2294, "normal_intensity_km_per_mol": {"r²SCAN+rVV10": 11, "rev-vdW-DF2": 12, "PBEsol": 5.1}, "in_plane_intensity_km_per_mol": {"PBEsol": 8.5}, "bond_Å": {"r²SCAN+rVV10": 1.094, "rev-vdW-DF2": 1.103, "PBEsol": 1.103}, "force_constant_eV_per_Å2": 30.2}, {"assignment": "antisymmetric C–H stretch of CH₃ on C", "at": "C126 C130", "modes": 4, "harmonic_per_cm": {"r²SCAN+rVV10": 3101, "rev-vdW-DF2": 3015, "PBEsol": 3033}, "range_per_cm": [3095, 3110], "with_anharmonicity_per_cm": 2973, "harmonic_with_D_per_cm": 2296, "normal_intensity_km_per_mol": {"r²SCAN+rVV10": 18, "rev-vdW-DF2": 14, "PBEsol": 11}, "in_plane_intensity_km_per_mol": {"PBEsol": 56}, "bond_Å": {"r²SCAN+rVV10": 1.093, "rev-vdW-DF2": 1.101, "PBEsol": 1.103}, "force_constant_eV_per_Å2": 29.9}, {"assignment": "C–H stretch of CH₂ on C and N", "at": "C127", "modes": 1, "harmonic_per_cm": {"r²SCAN+rVV10": 3067, "rev-vdW-DF2": 2984, "PBEsol": 2980}, "with_anharmonicity_per_cm": 2933, "harmonic_with_D_per_cm": 2269, "normal_intensity_km_per_mol": {"r²SCAN+rVV10": 1.0, "rev-vdW-DF2": 1.5, "PBEsol": 0.5}, "in_plane_intensity_km_per_mol": {"PBEsol": 11}, "bond_Å": {"r²SCAN+rVV10": 1.094, "rev-vdW-DF2": 1.103, "PBEsol": 1.106}, "force_constant_eV_per_Å2": 29.8}, {"assignment": "antisymmetric C–H stretch of CH₂ on C and N", "at": "C129", "modes": 1, "harmonic_per_cm": {"r²SCAN+rVV10": 3064, "rev-vdW-DF2": 2980, "PBEsol": 2994}, "with_anharmonicity_per_cm": 2935, "harmonic_with_D_per_cm": 2272, "normal_intensity_km_per_mol": {"r²SCAN+rVV10": 0.0, "rev-vdW-DF2": 0.0, "PBEsol": 0.0}, "in_plane_intensity_km_per_mol": {"PBEsol": 2.8}, "bond_Å": {"r²SCAN+rVV10": 1.094, "rev-vdW-DF2": 1.103, "PBEsol": 1.105}, "force_constant_eV_per_Å2": 29.4}, {"assignment": "symmetric C–H stretch of CH₂ on C and N", "at": "C129", "share_percent": 62, "mixed_with": "symmetric C–H stretch of CH₃ on C (38%)", "modes": 1, "harmonic_per_cm": {"r²SCAN+rVV10": 3030, "rev-vdW-DF2": 2951, "PBEsol": 2959}, "with_anharmonicity_per_cm": 2902, "harmonic_with_D_per_cm": 2205, "normal_intensity_km_per_mol": {"r²SCAN+rVV10": 3.6, "rev-vdW-DF2": 0.8, "PBEsol": 0.8}, "in_plane_intensity_km_per_mol": {"PBEsol": 38}, "bond_Å": {"r²SCAN+rVV10": 1.095, "rev-vdW-DF2": 1.104, "PBEsol": 1.105}, "force_constant_eV_per_Å2": 29.2}, {"assignment": "symmetric C–H stretch of CH₃ on C", "at": "C126 C130", "share_percent": 68, "mixed_with": "symmetric C–H stretch of CH₂ on C and N (17%)", "modes": 2, "harmonic_per_cm": {"r²SCAN+rVV10": 3023, "rev-vdW-DF2": 2943, "PBEsol": 2954}, "range_per_cm": [3019, 3025], "with_anharmonicity_per_cm": 2895, "harmonic_with_D_per_cm": 2174, "normal_intensity_km_per_mol": {"r²SCAN+rVV10": 9.0, "rev-vdW-DF2": 12, "PBEsol": 9.5}, "in_plane_intensity_km_per_mol": {"PBEsol": 5.9}, "bond_Å": {"r²SCAN+rVV10": 1.093, "rev-vdW-DF2": 1.102, "PBEsol": 1.103}, "force_constant_eV_per_Å2": 29.9}, {"assignment": "symmetric C–H stretch of CH₃ on Si", "at": "C114 C122", "modes": 2, "harmonic_per_cm": {"r²SCAN+rVV10": 3018, "rev-vdW-DF2": 2939, "PBEsol": 2952}, "range_per_cm": [3015, 3020], "with_anharmonicity_per_cm": 2892, "harmonic_with_D_per_cm": 2168, "normal_intensity_km_per_mol": {"r²SCAN+rVV10": 8.3, "rev-vdW-DF2": 5.9, "PBEsol": 6.3}, "in_plane_intensity_km_per_mol": {"PBEsol": 0.7}, "bond_Å": {"r²SCAN+rVV10": 1.094, "rev-vdW-DF2": 1.103, "PBEsol": 1.104}, "force_constant_eV_per_Å2": 30.1}, {"assignment": "C–H stretch of CH₂ on C and N", "at": "C127", "modes": 1, "harmonic_per_cm": {"r²SCAN+rVV10": 2976, "rev-vdW-DF2": 2896, "PBEsol": 2911}, "with_anharmonicity_per_cm": 2840, "harmonic_with_D_per_cm": 2173, "normal_intensity_km_per_mol": {"r²SCAN+rVV10": 7.6, "rev-vdW-DF2": 7.5, "PBEsol": 8.4}, "in_plane_intensity_km_per_mol": {"PBEsol": 9.9}, "bond_Å": {"r²SCAN+rVV10": 1.099, "rev-vdW-DF2": 1.108, "PBEsol": 1.109}, "force_constant_eV_per_Å2": 27.8}, {"assignment": "O–H stretch of hydrogen-bonded OH on Si", "at": "O98", "modes": 1, "harmonic_per_cm": {"r²SCAN+rVV10": 2492, "rev-vdW-DF2": 2322, "PBEsol": 2012}, "harmonic_with_D_per_cm": 1838, "bond_Å": {"r²SCAN+rVV10": 1.031, "rev-vdW-DF2": 1.048, "PBEsol": 1.074}, "force_constant_eV_per_Å2": 23.3, "hydrogen_bond": "1.62 Å from H to N"}, {"assignment": "scissor of CH₂ on C and N", "at": "C127 C129", "share_percent": 70, "mixed_with": "antisymmetric deformation of CH₃ on C (26%)", "modes": 2, "harmonic_per_cm": {"r²SCAN+rVV10": 1501, "rev-vdW-DF2": 1457, "PBEsol": 1433}, "range_per_cm": [1501, 1509], "harmonic_with_D_per_cm": 1097, "normal_intensity_km_per_mol": {"r²SCAN+rVV10": 0.8, "rev-vdW-DF2": 0.9, "PBEsol": 1.5}, "in_plane_intensity_km_per_mol": {"PBEsol": 20}}, {"assignment": "antisymmetric deformation of CH₃ on C", "at": "C126 C130", "share_percent": 80, "mixed_with": "scissor of CH₂ on C and N (15%)", "modes": 4, "harmonic_per_cm": {"r²SCAN+rVV10": 1480, "rev-vdW-DF2": 1437, "PBEsol": 1413}, "range_per_cm": [1473, 1487], "by_field_per_cm": {"normal": 1476, "in_plane": 1481}, "harmonic_with_D_per_cm": 1066, "normal_intensity_km_per_mol": {"r²SCAN+rVV10": 6.0, "rev-vdW-DF2": 5.4, "PBEsol": 5.8}, "in_plane_intensity_km_per_mol": {"PBEsol": 21}}, {"assignment": "antisymmetric deformation of CH₃ on Si", "at": "C114 C122", "modes": 4, "harmonic_per_cm": {"r²SCAN+rVV10": 1448, "rev-vdW-DF2": 1408, "PBEsol": 1384}, "range_per_cm": [1435, 1451], "harmonic_with_D_per_cm": 1043, "normal_intensity_km_per_mol": {"r²SCAN+rVV10": 6.8, "rev-vdW-DF2": 6.4, "PBEsol": 9.2}, "in_plane_intensity_km_per_mol": {"PBEsol": 7.7}}, {"assignment": "wag of CH₂ on C and N", "at": "C127", "share_percent": 67, "modes": 1, "harmonic_per_cm": {"r²SCAN+rVV10": 1413, "rev-vdW-DF2": 1372, "PBEsol": 1355}, "normal_intensity_km_per_mol": {"r²SCAN+rVV10": 0.9, "rev-vdW-DF2": 0.5, "PBEsol": 0.1}, "in_plane_intensity_km_per_mol": {"PBEsol": 29}}, {"assignment": "umbrella of CH₃ on C", "at": "C126 C130", "share_percent": 76, "mixed_with": "wag of CH₂ on C and N (19%)", "modes": 2, "harmonic_per_cm": {"r²SCAN+rVV10": 1395, "rev-vdW-DF2": 1360, "PBEsol": 1341}, "normal_intensity_km_per_mol": {"r²SCAN+rVV10": 21, "rev-vdW-DF2": 18, "PBEsol": 17}, "in_plane_intensity_km_per_mol": {"PBEsol": 2.0}}, {"assignment": "wag of CH₂ on C and N", "at": "C129", "share_percent": 59, "mixed_with": "umbrella of CH₃ on C (34%)", "modes": 1, "harmonic_per_cm": {"r²SCAN+rVV10": 1376, "rev-vdW-DF2": 1341, "PBEsol": 1313}, "harmonic_with_D_per_cm": 1057, "normal_intensity_km_per_mol": {"r²SCAN+rVV10": 1.0, "rev-vdW-DF2": 2.7, "PBEsol": 36}, "in_plane_intensity_km_per_mol": {"PBEsol": 9.1}}, {"assignment": "twist of CH₂ on C and N", "at": "C127 C129", "share_percent": 72, "modes": 2, "harmonic_per_cm": {"r²SCAN+rVV10": 1337, "rev-vdW-DF2": 1296, "PBEsol": 1274}, "range_per_cm": [1331, 1354], "normal_intensity_km_per_mol": {"r²SCAN+rVV10": 5.4, "rev-vdW-DF2": 14, "PBEsol": 32}, "in_plane_intensity_km_per_mol": {"PBEsol": 14}}, {"assignment": "umbrella of CH₃ on Si", "at": "C114 C122", "modes": 2, "harmonic_per_cm": {"r²SCAN+rVV10": 1275, "rev-vdW-DF2": 1246, "PBEsol": 1218}, "range_per_cm": [1272, 1280], "harmonic_with_D_per_cm": 1014, "normal_intensity_km_per_mol": {"r²SCAN+rVV10": 16, "rev-vdW-DF2": 30, "PBEsol": 21}, "in_plane_intensity_km_per_mol": {"PBEsol": 85}}, {"assignment": "bend of OH on Si", "at": "O98", "share_percent": 78, "modes": 1, "harmonic_per_cm": {"r²SCAN+rVV10": 1268, "rev-vdW-DF2": 1256}}, {"assignment": "rock of CH₃ on C", "at": "C126 C130", "share_percent": 37, "mixed_with": "rock of CH₂ on C and N (32%)", "modes": 1, "harmonic_per_cm": {"r²SCAN+rVV10": 1208, "rev-vdW-DF2": 1172, "PBEsol": 1168}, "normal_intensity_km_per_mol": {"r²SCAN+rVV10": 0.6, "rev-vdW-DF2": 0.8, "PBEsol": 1.0}, "in_plane_intensity_km_per_mol": {"PBEsol": 50}}, {"assignment": "antisymmetric N–C stretch of CH₂ on C and N", "at": "C127 C129", "share_percent": 43, "mixed_with": "rock of CH₃ on C (23%)", "modes": 1, "harmonic_per_cm": {"r²SCAN+rVV10": 1150, "rev-vdW-DF2": 1120, "PBEsol": 1133}, "normal_intensity_km_per_mol": {"r²SCAN+rVV10": 1.0, "rev-vdW-DF2": 0.0, "PBEsol": 0.2}, "bond_Å": {"r²SCAN+rVV10": 1.481, "rev-vdW-DF2": 1.487, "PBEsol": 1.48}, "force_constant_eV_per_Å2": 16.3}, {"assignment": "antisymmetric Si–O stretch of O on two Si", "at": "O105", "modes": 1, "harmonic_per_cm": {"r²SCAN+rVV10": 1111, "rev-vdW-DF2": 1071, "PBEsol": 1083}, "harmonic_with_D_per_cm": 1111, "bond_Å": {"r²SCAN+rVV10": 1.62, "rev-vdW-DF2": 1.633, "PBEsol": 1.629}, "force_constant_eV_per_Å2": 26.2}, {"assignment": "rock of CH₃ on C", "at": "C126 C130", "share_percent": 48, "mixed_with": "C–C stretch of CH₃ on C (25%)", "modes": 1, "harmonic_per_cm": {"r²SCAN+rVV10": 1090, "rev-vdW-DF2": 1060, "PBEsol": 1062}}, {"assignment": "C–C stretch of CH₃ on C", "at": "C126 C130", "share_percent": 44, "mixed_with": "antisymmetric N–C stretch of CH₂ on C and N (19%)", "modes": 1, "harmonic_per_cm": {"r²SCAN+rVV10": 1075, "rev-vdW-DF2": 1050}, "normal_intensity_km_per_mol": {"r²SCAN+rVV10": 0.5, "rev-vdW-DF2": 0.0}, "bond_Å": {"r²SCAN+rVV10": 1.522, "rev-vdW-DF2": 1.527, "PBEsol": 1.519}, "force_constant_eV_per_Å2": 18.3}, {"assignment": "bend of OH on Si", "at": "O106", "share_percent": 76, "modes": 1, "harmonic_per_cm": {"r²SCAN+rVV10": 1038, "rev-vdW-DF2": 1041, "PBEsol": 1056}, "harmonic_with_D_per_cm": 792}, {"assignment": "C–C stretch of CH₃ on C", "at": "C126 C130", "share_percent": 42, "mixed_with": "symmetric N–C stretch of CH₂ on C and N (19%); rock of CH₃ on C (17%)", "modes": 1, "harmonic_per_cm": {"r²SCAN+rVV10": 1020, "rev-vdW-DF2": 997, "PBEsol": 1004}, "bond_Å": {"r²SCAN+rVV10": 1.521, "rev-vdW-DF2": 1.526, "PBEsol": 1.518}, "force_constant_eV_per_Å2": 18.3}, {"assignment": "Si–O stretch of OH on Si", "at": "O97 O98", "share_percent": 67, "mixed_with": "motion of the slab's own bonds (16%); bend of OH on Si (16%)", "modes": 2, "harmonic_per_cm": {"r²SCAN+rVV10": 968, "rev-vdW-DF2": 946, "PBEsol": 959}, "range_per_cm": [962, 975], "by_field_per_cm": {"normal": 963, "in_plane": 971}, "harmonic_with_D_per_cm": 952, "bond_Å": {"r²SCAN+rVV10": 1.619, "rev-vdW-DF2": 1.632, "PBEsol": 1.627}, "force_constant_eV_per_Å2": 26.8}, {"assignment": "C–C stretch of CH₃ on C", "at": "C126 C130", "share_percent": 31, "mixed_with": "rock of CH₃ on C (19%); antisymmetric N–C stretch of CH₂ on C and N (17%)", "modes": 1, "harmonic_per_cm": {"r²SCAN+rVV10": 916, "rev-vdW-DF2": 893, "PBEsol": 893}, "harmonic_with_D_per_cm": 745, "bond_Å": {"r²SCAN+rVV10": 1.522, "rev-vdW-DF2": 1.527, "PBEsol": 1.519}, "force_constant_eV_per_Å2": 18.2}, {"assignment": "Si–O stretch of OH on Si", "at": "O97 O106", "share_percent": 66, "mixed_with": "motion of the slab's own bonds (16%)", "modes": 2, "harmonic_per_cm": {"r²SCAN+rVV10": 909, "rev-vdW-DF2": 883, "PBEsol": 895}, "range_per_cm": [906, 913], "bond_Å": {"r²SCAN+rVV10": 1.629, "rev-vdW-DF2": 1.643, "PBEsol": 1.639}, "force_constant_eV_per_Å2": 26.2}, {"assignment": "symmetric N–C stretch of CH₂ on C and N", "at": "C127 C129", "share_percent": 22, "mixed_with": "Si–N stretch of N on two C and Si (19%); C–C stretch of CH₃ on C (16%)", "modes": 1, "harmonic_per_cm": {"r²SCAN+rVV10": 894, "rev-vdW-DF2": 868, "PBEsol": 873}, "normal_intensity_km_per_mol": {"r²SCAN+rVV10": 0.0, "rev-vdW-DF2": 0.1, "PBEsol": 0.5}, "bond_Å": {"r²SCAN+rVV10": 1.484, "rev-vdW-DF2": 1.49, "PBEsol": 1.482}, "force_constant_eV_per_Å2": 16.0}, {"assignment": "rock of CH₃ on Si", "at": "C114 C122", "share_percent": 71, "modes": 2, "harmonic_per_cm": {"r²SCAN+rVV10": 840, "rev-vdW-DF2": 822, "PBEsol": 810}, "range_per_cm": [834, 857], "by_field_per_cm": {"normal": 857, "in_plane": 837}}, {"assignment": "rock of CH₂ on C and N", "at": "C127 C129", "share_percent": 43, "mixed_with": "rock of CH₃ on C (39%)", "modes": 2, "harmonic_per_cm": {"r²SCAN+rVV10": 804, "rev-vdW-DF2": 778, "PBEsol": 768}, "range_per_cm": [783, 809], "harmonic_with_D_per_cm": 598, "normal_intensity_km_per_mol": {"r²SCAN+rVV10": 0.2, "rev-vdW-DF2": 1.4, "PBEsol": 1.7}}, {"assignment": "antisymmetric Si–C stretch of CH₃ on Si", "at": "C114 C122", "share_percent": 52, "mixed_with": "rock of CH₃ on Si (20%); skeletal bend at Si on two C, N and O (19%)", "modes": 1, "harmonic_per_cm": {"r²SCAN+rVV10": 803, "rev-vdW-DF2": 787, "PBEsol": 787}, "bond_Å": {"r²SCAN+rVV10": 1.854, "rev-vdW-DF2": 1.866, "PBEsol": 1.859}, "force_constant_eV_per_Å2": 15.6}, {"assignment": "rock of CH₃ on Si", "at": "C114 C122", "modes": 1, "harmonic_per_cm": {"r²SCAN+rVV10": 746, "rev-vdW-DF2": 732, "PBEsol": 714}, "harmonic_with_D_per_cm": 584, "normal_intensity_km_per_mol": {"r²SCAN+rVV10": 1.5, "rev-vdW-DF2": 1.2, "PBEsol": 1.3}}, {"assignment": "torsion of OH on Si", "at": "O106", "share_percent": 80, "coupling_percent": 7, "modes": 1, "harmonic_per_cm": {"r²SCAN+rVV10": 611, "rev-vdW-DF2": 629, "PBEsol": 710}, "harmonic_with_D_per_cm": 440}, {"assignment": "symmetric Si–C stretch of CH₃ on Si", "at": "C114 C122", "share_percent": 37, "coupling_percent": 5, "modes": 1, "harmonic_per_cm": {"r²SCAN+rVV10": 606, "rev-vdW-DF2": 587, "PBEsol": 591}, "normal_intensity_km_per_mol": {"r²SCAN+rVV10": 1.3, "rev-vdW-DF2": 0.6, "PBEsol": 1.7}, "bond_Å": {"r²SCAN+rVV10": 1.854, "rev-vdW-DF2": 1.866, "PBEsol": 1.859}, "force_constant_eV_per_Å2": 15.6}, {"assignment": "skeletal bend at N on two C and Si", "at": "N128", "share_percent": 42, "mixed_with": "skeletal bend at Si on two C, N and O (27%); rock of CH₃ on C (16%)", "modes": 1, "harmonic_per_cm": {"r²SCAN+rVV10": 512, "rev-vdW-DF2": 502, "PBEsol": 506}, "harmonic_with_D_per_cm": 451}], "strongest_left_out_for_their_coupling": ["rock of CH₃ on Si", "torsion of OH on Si", "symmetric Si–C stretch of CH₃ on Si", "symmetric Si–O stretch of O on two Si", "skeletal bend at Si on two C, N and O", "Si–N stretch of N on two C and Si"]}, "difference_spectrum": {"about": "r²SCAN+rVV10's harmonic spectrum of the moving groups alone, after the step less before, for a field along the normal, with Gaussian lines 20 cm⁻¹ wide at half height. A band that only shifts makes a loss beside a gain, though one of the two can be too low or too weak to be listed. Gases aren't included. Nor are any groups that were held, whose intensities can change by as much or more, as an adsorbate screens or turns them.", "peaks": [{"per_cm": 3773, "mostly": "O–H stretch of weakly hydrogen-bonded OH on Si"}, {"per_cm": 3696, "mostly": "O–H stretch of weakly hydrogen-bonded OH on Si"}, {"per_cm": 3104, "gain": 25, "mostly": "antisymmetric C–H stretch of CH₃ on C"}, {"per_cm": 3022, "gain": 19, "mostly": "symmetric C–H stretch of CH₃ on Si"}, {"per_cm": 2976, "mostly": "C–H stretch of CH₂ on C and N"}, {"per_cm": 2492, "mostly": "O–H stretch of hydrogen-bonded OH on Si"}, {"per_cm": 1474, "gain": 5.4, "mostly": "antisymmetric deformation of CH₃ on C"}, {"per_cm": 1449, "gain": 6.5, "mostly": "antisymmetric deformation of CH₃ on Si"}, {"per_cm": 1396, "gain": 21, "mostly": "umbrella of CH₃ on C"}, {"per_cm": 1269, "mostly": "bend of OH on Si"}, {"per_cm": 1111, "mostly": "antisymmetric Si–O stretch of O on two Si"}, {"per_cm": 1037, "mostly": "bend of OH on Si"}], "held_groups": "By PBEsol's forces in fields of ±0.1 V/Å, and with each bond as a local mode, the held bonds' stretches' summed normal intensity goes from 24 to 19 km/mol for 4 O–H."}, "run_times": ["r²SCAN+rVV10 relaxation in VASP, after a rough warm-up in PBEsol, 2 runs (112 to 135 atoms): 509 to 1,035 s each on 32 vCPUs (AMD EPYC).", "r²SCAN+rVV10 force constants and dipole derivatives by finite differences in VASP, after a rough warm-up in PBEsol, 15 runs (112 to 135 atoms): 931 to 7,324 s each on 32 vCPUs (AMD EPYC, Intel Xeon).", "rev-vdW-DF2 relaxation in VASP, after a rough warm-up in PBEsol, 2 runs (112 to 135 atoms): 1,349 to 2,662 s each on 16 vCPUs (AMD EPYC).", "rev-vdW-DF2 force constants and dipole derivatives by finite differences in VASP, after a rough warm-up in PBEsol, 11 runs (112 to 135 atoms): 891 to 11,696 s each on 16 vCPUs (AMD EPYC, Intel Xeon).", "PBEsol relaxation in VASP, after a rough warm-up in PBEsol, 2 runs (112 to 135 atoms): 649 to 1,591 s each on 16 vCPUs (AMD EPYC).", "PBEsol force constants and dipole derivatives by finite differences in VASP, after a rough warm-up in PBEsol, 11 runs (112 to 135 atoms): 567 to 4,977 s each on 16 vCPUs (AMD EPYC, Intel Xeon).", "PBEsol Born charges by perturbation theory in VASP, after a rough warm-up in PBEsol, 2 runs (112 to 135 atoms): 2,656 to 3,947 s each on 16 vCPUs (AMD EPYC, Intel Xeon).", "PBEsol forces in two fields along the normal in VASP, after a rough warm-up in PBEsol, 2 runs (112 to 135 atoms): 276 to 466 s each on 16 vCPUs (AMD EPYC)."]}